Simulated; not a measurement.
{"fragment": "Mo(cyclo[C(CH2)CHCHCHCHCH])(PhMe)", "formula": "MoC14H15", "covered_by": "O*, 16 in the cell, or 9.1 a nm²", "abbreviations": {"PhMe": "toluene, C7H8"}, "face": "Mo(110)", "about": "Part of a network of reactions for the thermal atomic layer deposition of Mo on itself. The slab was cut from the crystal at rev-vdW-DF2's lattice (a = 3.149 Å), and is 6.7 Å thick, with its lowest 50% of atoms held. In rev-vdW-DF2's tests of this slab with Cl, CO and an adatom, a finer k-mesh than the energies' moved an energy of adsorption by up to 0.03 eV (1.5%), a wider cell (where the site was the same) by 0.02 eV (0.8%), and more held layers by 0.02 eV (0.9%), where the percentages are of those energies' mean size. ", "method": "Plane-wave PAW DFT in our DFT code. rev-vdW-DF2 made the structures and vibrations, from starts that learned potentials proposed, and r²SCAN+rVV10, optB88-vdW and RPBE are single points on those structures. optB88-vdW is close kin to rev-vdW-DF2, so their agreement shows little. RPBE has no dispersion, so it binds large fragments too weakly, to the slab and to each other. A star marks what is adsorbed. Energies are electronic, with no zero-point energy unless they say so. PET-MAD ran with D3 dispersion. The slab is Mo100, with its lowest 50 atoms held, in a cell of 1.75 nm² by 25 Å, with a dipole correction. Its k-mesh is 2×2 shifted for structures and 3×3 for energies, which are extrapolated from a Gaussian smearing of 0.2 eV. Each energy had a search for lower electronic states. rev-vdW-DF2's also tested for a magnet, and the other methods have spin only where it found one. In a bond or a structure the slab's atoms are marked (s) and the layer's (l), and z is from the slab's highest atom under the layer alone. Atoms count as bonded within 1.22 times the sum of their covalent radii plus 0.1 Å, and hollows of different stacking aren't told apart. Wavenumbers are with the slab held still, so by the reduced mass the stretch of a bond to one of its atoms is too low, by up to about half where that atom is much the lighter. The layer is held still too, so the stretch of a heavy atom's bond to one of its light atoms can be several times too low. The layer's copies are spectators, and whatever the equation names is added to them. Every structure has that same count, which stay whole on the slab but are arranged anew, and its energy is taken against the layer alone, as its own search arranged it, which needn't be the lowest way. What is added can squeeze the spectators into the rest of a small cell, which can cost more than on a wide face at this coverage. Only a metal atom that is added, bare or in a complex, may bond to spectators, and not if one of its ligands is their like. Any other bond to one counts as another species, and so as another step. Whether such a layer would form, or last at a process's temperature, isn't tested here.", "the_layer_alone_in_rev-vdW-DF2": {"copies_by_their_bonds": {"O to 3 Mo": 15, "O to 4 Mo": 1}}, "known_errors": ["Against 9 binding energies of H, O and small molecules on Ru, Rh and Ir, derived from measurements, the mean absolute error was 0.33 eV (29% of the mean size) in rev-vdW-DF2, 0.49 (43%) in r²SCAN+rVV10, 0.33 (29%) in optB88-vdW and 0.29 (25%) in RPBE. In rev-vdW-DF2, all of them were too strong. RPBE's error is mostly that of NH₃ and two alkanes, which it binds too weakly or not at all. In rev-vdW-DF2, 7 differences between them of over 0.2 eV (0.61 on average) were 25% off, and 100% had the right sign. So rev-vdW-DF2 missed our pass mark (0.2 eV and 25%, with differences under 50% off and 85% right in sign). Trends between faces are barely tested. No measured case had a halogen, a precursor or a large ligand, or was on Mo or a compound.", "In all 26 whole reactions that were checked against tabulated enthalpies (of metal halides, carbonyls and RuO₄), all four methods put the way from the gaseous precursor to the film too far uphill, by a mean 1.6 to 1.9 eV a molecule (47% to 57% of the mean size). Their spread doesn't show this error, and how it's shared among the steps is unknown.", "That check is of clean faces. Among spectators only two values were checked, water's binding among O on Ru and CO's barrier to burning among O on Rh (with 0.44 of a layer, against the measured 0.5), and the mean absolute error was 0.18 eV (20% of the mean size) in rev-vdW-DF2, 0.33 (37%) in r²SCAN+rVV10, 0.18 (21%) in optB88-vdW and 0.27 (30%) in RPBE. These are too few for a pass.", "A lower arrangement may exist. A fragment that is no step's reactant has seldom had such a start.", "Of 161 random states and tops on covered faces, a search twice as long from another seed found one lower by over 0.1 eV for 29 (18%), by 1.12 eV at most, and only a higher one for 25. It found one for 1 of the 2 that had none.", "In 14 random cases with no spin in the narrower cells, VASP's r²SCAN+rVV10 gave the saddles' heights over their two ends within 0.008 eV of this program's on average (1.0% of their mean size), and 0.04 eV at worst."], "search": "The learned potential PET-MAD relaxed 73 starts, and then 32 changes to the lowest. One more had DFT's state on the clean face, held while the spectators settled. Some were set aside, as it broke up (10 starts); it bonded to a spectator (1 start). Another learned potential relaxed the lowest again. DFT relaxed 5 of the proposed structures.", "reaction": "Mo(solid) + 14 CH4(g) → Mo(cyclo[C(CH2)CHCHCHCHCH])(PhMe)* + 20.5 H2(g)", "its_energy_eV": {"covered": {"rev-vdW-DF2": 12.51, "r²SCAN+rVV10": 14.09, "optB88-vdW": 12.53, "RPBE": 17.84, "range": "5.33 eV, 37% of their mean size (1.58 eV without RPBE)", "signs": "agree"}, "clean": {"rev-vdW-DF2": 10.2, "r²SCAN+rVV10": 11.6, "optB88-vdW": 10.56, "RPBE": 15.76}}, "rise_from_the_clean_face_eV": {"rev-vdW-DF2": 2.31, "r²SCAN+rVV10": 2.49, "optB88-vdW": 1.96, "RPBE": 2.09, "range": "0.53 eV, 24% of their mean size (0.53 eV without RPBE)", "signs": "agree"}, "in_rev-vdW-DF2": {"bonded": "Mo to 4 Mo; C to 2 Mo (×2); C to 1 Mo (×5)", "bonded_on_the_clean_face": "Mo to 4 Mo; C to 3 Mo; C to 1 Mo (×6); C to 2 Mo (×6)", "bonds_to_the_slab_Å": {"Mo1–Mo(s)": [2.6, 2.69, 2.87, 3.11], "C2–Mo(s)": [2.31, 2.64], "C5–Mo(s)": [2.31], "C6–Mo(s)": [2.35], "C8–Mo(s)": [2.34, 2.43], "C10–Mo(s)": [2.48], "C12–Mo(s)": [2.64], "C14–Mo(s)": [2.33]}, "own_bonds_Å": {"C2–C5": 1.48, "C5–C6": 1.44, "C6–C8": 1.45, "Mo1–C10": 2.32, "C8–C10": 1.51, "Mo1–C12": 2.28, "C10–C12": 1.46, "C5–C14": 1.45, "C12–C14": 1.5, "Mo1–C20": 2.5, "C16–C20": 1.5, "Mo1–C21": 2.45, "C20–C21": 1.42, "Mo1–C23": 2.44, "C21–C23": 1.41, "Mo1–C25": 2.45, "C23–C25": 1.4, "Mo1–C27": 2.47, "C25–C27": 1.42, "Mo1–C29": 2.51, "C20–C29": 1.41, "C27–C29": 1.41}, "bader_charge_e": -0.63, "bader_charges_e": {"Mo1": 0.66, "C2": -0.34, "C5": -0.12, "C6": -0.2, "C8": -0.26, "C10": -0.26, "C12": -0.24, "C14": -0.23, "C16": 0.03, "C20": -0.06, "C21": -0.11, "C23": -0.09, "C25": -0.08, "C27": -0.11, "C29": -0.08}, "work_function_eV": {"the_layer_alone": 5.62, "with_it": 4.32}, "wavenumbers_cm-1": "59 76 85 98 108 123 147 157 183 189 215 224 248 276 290 294 321 339 356 378 395 412 438 466 491 504 543 572 590 599 632 716 764 773 780 801 820 830 876 887 904 922 953 964 966 967 985 995 1004 1010 1019 1045 1065 1108 1140 1147 1155 1174 1199 1222 1264 1278 1301 1333 1359 1361 1368 1369 1394 1395 1425 1438 1460 1499 1528 2872 2940 2982 2996 3005 3010 3021 3023 3034 3065 3075 3094 3112 3128 3135", "to_the_nearest_spectators_Å": ["H28–O(l) 2.25", "H3–O(l) 2.43", "H30–O(l) 2.53"], "structure_Å": "Mo1 0.00 0.00 2.01; C2 -0.14 6.05 1.82; H3 0.84 6.29 2.27; H4 -0.90 6.73 2.26; C5 -0.51 4.62 1.91; C6 -1.90 4.26 1.92; H7 -2.61 5.02 2.30; C8 -2.34 2.88 1.91; H9 -3.33 2.70 2.35; C10 -1.33 1.87 2.38; H11 -1.77 1.40 3.26; C12 0.08 2.24 2.42; H13 0.61 2.10 3.37; C14 0.48 3.57 1.86; H15 1.49 3.88 2.17; C16 -2.68 -1.01 4.20; H17 -3.03 0.01 4.39; H18 -3.26 -1.43 3.37; H19 -2.91 -1.61 5.10; C20 -1.21 -1.06 3.92; C21 -0.31 -0.09 4.43; H22 -0.71 0.75 5.02; C23 1.08 -0.15 4.19; H24 1.73 0.63 4.58; C25 1.61 -1.19 3.41; H26 2.68 -1.24 3.20; C27 0.73 -2.18 2.92; H28 1.13 -3.04 2.39; C29 -0.65 -2.13 3.18; H30 -1.30 -2.92 2.81; Mo(s) -1.12 -1.27 -0.09; Mo(s) -2.04 1.32 0.07; Mo(s) 1.50 -1.10 -0.18; Mo(s) 0.68 1.46 -0.03; Mo(s) -1.07 6.65 -0.21; Mo(s) 1.54 6.69 -0.12; Mo(s) -0.22 4.03 -0.31; Mo(s) -2.95 3.84 -0.14; O(l) 1.27 -4.81 1.01; O(l) 2.87 5.74 1.06; O(l) -1.54 -4.73 1.06"}, "notes": ["Mo(cyclo[C(CH2)CHCHCHCHCH])(PhMe)* is bound differently on the clean face (Mo to 4 Mo; C to 3 Mo; C to 1 Mo (×6); C to 2 Mo (×6)), so the two faces' values are of unlike states."], "doubts": ["Some of these results are doubtful; see the notes after them."], "notes_on_the_results": {"doubts": ["Mo(cyclo[C(CH2)CHCHCHCHCH])(PhMe)* on the clean face has a ring that lies on the slab, and holds its Mo by only one carbon, so it's well on the way to splitting."]}, "run_times": ["a search for a fragment's layers with the learned potential PET-MAD (137 atoms): 3,365 s on 16 vCPUs (AMD EPYC).", "anneals by molecular dynamics, and relaxations with a learned potential, and not DFT (116 atoms): 121 s on one shared H100.", "relaxations with a learned potential, and not DFT, 2 runs (116 to 146 atoms): 2 to 3 s each on one shared H100.", "rev-vdW-DF2 relaxation of a slab in our DFT code, 9 runs (116 to 146 atoms): 97 to 1,107 s each on 16 vCPUs (AMD EPYC).", "rev-vdW-DF2 single point on a slab in our DFT code, with a search for lower electronic states, 3 runs (116 atoms): 46 to 705 s each on 16 vCPUs (AMD EPYC).", "a search for a fragment's poses with the learned potential PET-MAD (130 atoms): 1,524 s on 16 vCPUs (AMD EPYC).", "a search for a fragment's poses among spectators with the learned potential PET-MAD (146 atoms): 1,293 s on 16 vCPUs (AMD EPYC).", "a search for spectators' places around a held fragment with the learned potential PET-MAD (146 atoms): 441 s on 16 vCPUs (Intel Xeon).", "r²SCAN+rVV10 single point on a slab in our DFT code, with a search for lower electronic states, 2 runs (116 to 146 atoms): 399 to 2,061 s each on 16 vCPUs (AMD EPYC, Intel Xeon).", "optB88-vdW single point on a slab in our DFT code, with a search for lower electronic states, 2 runs (116 to 146 atoms): 96 to 487 s each on 16 vCPUs (AMD EPYC, Intel Xeon).", "RPBE single point on a slab in our DFT code, with a search for lower electronic states, 2 runs (116 to 146 atoms): 96 to 161 s each on 16 vCPUs (AMD EPYC).", "a run of our DFT code that needed more memory (146 atoms): 311 s on 16 vCPUs (AMD EPYC).", "rev-vdW-DF2 single point on a slab in our DFT code, with a search for lower electronic states (146 atoms): 562 s on 32 vCPUs (AMD EPYC).", "rev-vdW-DF2 force constants of an adsorbate by finite differences in our DFT code, 5 runs (146 atoms): 1,601 to 8,982 s each on 16 vCPUs (AMD EPYC, Intel Xeon)."]}